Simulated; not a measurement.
{"formula": "Te", "space_group": "P3_121", "property": "a dopant's or impurity's charge states, levels and formation energy", "of": {"defect": "H on Te's site"}, "series": ["Guests on Te's site in Te (P3_121)", "H on Te's site in different crystals"], "results": {"r²SCAN+rVV10": {"method": {"name": "r²SCAN+rVV10 supercell at one k-point, searched from several starting structures in PBEsol, corrected for its size, and set against HSE06's band edges, with the energies of the states that are stable or nearly so from a larger supercell of 117 atoms at four k-points", "program": "VASP 6.6.1 for the supercells and the alignment of the band edges, and our DFT code for the host's permittivities, gap in HSE06 and competing phases, with our own scripts for the search, the relaxations and the size correction", "known_error": "As it's run here, 16 levels of single donors were 0.12 eV from measured ones on average, or 39% of their mean depth. It gave no value for 4 more, which may be the harder ones. For impurities of all sorts it missed our pass mark in Ge, since it lacked over a fifth of the levels and it often mistook the change from one guest to another: 29 levels were 24% of the gap off on average, and mostly too high. The tests of the method as it's run here weren't blind: the calculation, and our rules for which values count, were refined after results on those cases had been seen, though nothing was fitted to them. With earlier builds and no larger supercell, a blind test missed our pass mark on 20 donors, whose depths were 0.15 eV from measured ones on average (75% of the mean depth). Formation energies were checked only for 8 interstitial 3d metals in Si, and were 0.43 eV (16%) from measured ones on average, and mostly too low.", "formation_energies": "They are VASP's, all raised by 0.04 eV, which is our DFT code's difference from it on single points at a charge of −1, each with its own elements. That is because VASP's PAW files here are lighter."}, "values": {"host_band_gap_in_HSE06_eV": 0.61, "stable_charges": [1, -1], "transition_levels": [{"charges": "+1/-1", "above_valence_band_eV": 0.14}], "formation_energy_with_fermi_level_at_valence_band_top_eV": {"+1": 1.77, "-1": 2.06}, "formation_energy_with_fermi_level_in_mid_gap_eV": 1.75, "growth_for_these_energies": {"favours_the_defect": "most", "chemical_potentials_from_elements_at_0_K_eV": {"H": -0.71, "Te": 0.0}, "in_equilibrium_with": ["H₂ gas at 1000 K and 1 bar"]}}, "bader_charges": {"method": "Bader's partition of r²SCAN+rVV10's density in our DFT code, on VASP's structures and spins, in units of e. They are usually much smaller than formal charges.", "by_the_cell's_charge": {"+1": {"guest": -0.21, "atom_that_it_replaces": 0.02, "nearest_neighbours": [{"element": "Te", "count": 1, "mean_charge": 0.27, "in_the_perfect_crystal": -0.02}]}, "−1": {"guest": -0.21, "atom_that_it_replaces": 0.02, "nearest_neighbours": [{"element": "Te", "count": 1, "mean_charge": 0.23, "in_the_perfect_crystal": 0.0}]}}}, "second_code": {"method": "Our DFT code repeated the stable states in r²SCAN+rVV10 as single points on VASP's structures and spins, with its own PAW files and its own energies of the elements. It then searched each for a lower electronic state, with the spin free and the atoms held. The structures, the band edges, any change in a larger supercell and any hydrogen-like estimate are taken from the first calculation, so those aren't checked.", "levels_above_valence_band": {"(+1/−1)": {"VASP_eV": 0.14, "dft_eV": 0.16, "difference_as_percent_of_the_gap": 2.3}}, "formation_energy_from_the_elements_in_mid_gap": {"VASP_eV": 1.0, "dft_eV": 1.04, "difference_as_percent": 3.9}, "search_by_charge": {"+1": "It found no state more than 0.05 eV lower.", "−1": "It found no state more than 0.05 eV lower."}}}, "HSE06": {"method": {"name": "HSE06 supercell at one k-point, with the atoms relaxed from where r²SCAN+rVV10 left them after a search in PBEsol, and corrected for its size, with r²SCAN+rVV10's changes of energy in a larger supercell of 117 atoms at four k-points", "program": "Our DFT code, after the semilocal runs in VASP 6.6.1, with our own scripts for the search, the relaxations and the size correction", "known_error": "As it's run here, 19 levels of single donors were 0.10 eV from measured ones on average, or 32% of their mean depth. It gave no value for 1 more, which may be the harder ones. For impurities of all sorts it missed our pass mark in Ge, since it lacked over a fifth of the levels and it often mistook the change from one guest to another: 30 levels were 24% of the gap off on average, and mostly too high. The tests of the method as it's run here weren't blind: the calculation, and our rules for which values count, were refined after results on those cases had been seen, though nothing was fitted to them. With an earlier build of VASP, no larger supercell and the atoms held, a blind test missed our pass mark on 20 donors, whose depths were 0.13 eV from measured ones on average (59% of the mean depth)."}, "values": {"host_band_gap_eV": 0.61, "stable_charges": [1, -1], "further_charges_may_be_stable": true, "transition_levels": [{"charges": "+1/-1", "above_valence_band_eV": 0.16, "below_conduction_band_eV": 0.45}]}}, "DD-RSH-CAM": {"method": {"name": "DD-RSH-CAM supercell at one k-point, with the atoms relaxed from where r²SCAN+rVV10 left them after a search in PBEsol, and corrected for its size, with r²SCAN+rVV10's changes of energy in a larger supercell of 117 atoms at four k-points", "program": "Our DFT code, after the semilocal runs in VASP 6.6.1, with our own scripts for the search, the relaxations and the size correction", "known_error": "As it's run here, 20 levels of single donors were 0.15 eV from measured ones on average, or 50% of their mean depth, and mostly too deep. For impurities of all sorts it missed our pass mark in Ge, since it lacked over a fifth of the levels and it often mistook the change from one guest to another: 30 levels were 23% of the gap off on average, and mostly too high. The tests of the method as it's run here weren't blind: the calculation, and our rules for which values count, were refined after results on those cases had been seen, though nothing was fitted to them. With an earlier build of VASP, no larger supercell and the atoms held, a blind test missed our pass mark on 17 donors, whose depths were 0.19 eV from measured ones on average (79% of the mean depth)."}, "values": {"host_band_gap_eV": 0.41, "stable_charges": [1, -1], "further_charges_may_be_stable": true, "transition_levels": [{"charges": "+1/-1", "above_valence_band_eV": 0.05, "below_conduction_band_eV": 0.37}]}}}, "formation_energy_from_the_elements_in_mid_gap": {"about": "The guest comes from its element at 0 K, and any atom that it replaces returns to its own, so no compound limits their chemical potentials. The Fermi level is in the middle of HSE06's gap, and each method has its own lowest charge there. The elements have r²SCAN's structures and magnetic orders in each method, but for weak moments and moves worth under 0.05 eV, and any change that r²SCAN found in a larger supercell is added in each. Unless it's noted otherwise, the r²SCAN and rev-vdW-DF2 values are VASP's, shifted by our DFT code's difference from it on single points in r²SCAN. The HSE06 value comes from the same code and supercells as its levels, with no dispersion forces. The rev-vdW-DF2 value comes from single points in VASP on r²SCAN's structures and spins, at each charge within 0.5 eV of the lowest in r²SCAN. HSE06's and rev-vdW-DF2's formation energies haven't been checked against measurements.", "r²SCAN+rVV10": {"program": "VASP, shifted towards our DFT code", "charge": -1, "energy_eV": 1.04}, "HSE06": {"program": "our DFT code", "charge": -1, "energy_eV": 0.88, "by_charge_with_fermi_level_at_valence_band_top_eV": {"+1": 0.87, "−1": 1.19}}, "rev-vdW-DF2": {"program": "VASP, shifted towards our DFT code", "charge": -1, "energy_eV": 1.16}, "agreement": {"on_the_sign": "they agree", "spread_eV": 0.28, "spread_as_percent_of_the_mean_size": 27}}, "explaining_quantities": {"about": "These are for the first supercell, and the charges that came out stable, except those whose energy is only an estimate. Each functional relaxes from the last one's structure, and stops once it's predicted to gain under 8 meV more (16 in r²SCAN, after its first step), so distances may be a few hundredths of an Å off its own minimum, or still the last one's. One k-point can split bonds that should be equal, by as much as 6% for a soft centre in a narrow gap, and so a splitting of that size doesn't show a real distortion. A guest's move off its site may be false too. Orbitals are Kohn–Sham ones at the supercell's one k-point, which misses the band edges, and count from that functional's own valence-band top with no correction for the cell's charge, so they aren't transition levels. The nearest atoms needn't all be bonded.", "host_band_edges_on_r²SCAN+rVV10's_structure_with_the_mean_potentials_aligned": {"r²SCAN+rVV10": {"valence_band_top_eV": 0.0, "conduction_band_bottom_eV": 0.29}, "HSE06": {"valence_band_top_eV": -0.22, "conduction_band_bottom_eV": 0.39}}, "host_static_permittivity_in_r²SCAN_principal_values": [36.9, 36.9, 52.2], "r²SCAN+rVV10": {"moments_and_shares": "within VASP's atomic spheres", "nearest_atoms_of_the_replaced_atom_Å": {"Te": [2.82, 2.87, 3.46, 3.48, 3.5, 3.5]}, "by_charge": {"+1": {"nearest_atoms_Å": {"Te": [1.73, 3.41, 3.48, 3.55, 4.03, 4.03]}, "guest_off_its_site_Å": 1.24, "largest_move_of_a_host_atom_Å": 0.61, "the_cell's_moment_μB": 0, "highest_filled_orbital": {"eV": -0.34, "percent_on_the_guest": 0}, "lowest_empty_orbital": {"eV": 0.36, "percent_on_the_guest": 0}}, "-1": {"nearest_atoms_Å": {"Te": [1.7, 3.33, 3.36, 3.41, 3.53, 3.92]}, "guest_off_its_site_Å": 1.21, "largest_move_of_a_host_atom_Å": 0.25, "the_cell's_moment_μB": 0, "highest_filled_orbital": {"eV": -0.21, "percent_on_the_guest": 0}, "lowest_empty_orbital": {"eV": 0.67, "percent_on_the_guest": 0}}}}, "HSE06": {"moments_and_shares": "Hirshfeld's and Voronoi's, in our DFT code", "nearest_atoms_of_the_replaced_atom_Å": {"Te": [2.79, 2.83]}, "by_charge": {"+1": {"nearest_atoms_Å": {"Te": [1.69, 3.35]}, "guest_off_its_site_Å": 1.26, "largest_move_of_a_host_atom_Å": 0.69, "the_cell's_moment_μB": 0, "highest_filled_orbital": {"eV": -0.37, "percent_on_the_guest": 0}, "lowest_empty_orbital": {"eV": 0.83, "percent_on_the_guest": 2}}, "-1": {"nearest_atoms_Å": {"Te": [1.68, 3.33]}, "guest_off_its_site_Å": 1.22, "largest_move_of_a_host_atom_Å": 0.25, "the_cell's_moment_μB": 0, "highest_filled_orbital": {"eV": -0.19, "percent_on_the_guest": 3}, "lowest_empty_orbital": {"eV": 1.15, "percent_on_the_guest": 1}}}}, "DD-RSH-CAM": {"moments_and_shares": "Hirshfeld's and Voronoi's, in our DFT code", "nearest_atoms_of_the_replaced_atom_Å": {"Te": [2.81, 2.86, 3.47, 3.49, 3.51, 3.51]}, "by_charge": {"+1": {"nearest_atoms_Å": {"Te": [1.71, 3.39, 3.5, 3.55, 4.04, 4.05]}, "guest_off_its_site_Å": 1.25, "largest_move_of_a_host_atom_Å": 0.65, "the_cell's_moment_μB": 0, "highest_filled_orbital": {"eV": -0.36, "percent_on_the_guest": 0}, "lowest_empty_orbital": {"eV": 0.55, "percent_on_the_guest": 2}}, "-1": {"nearest_atoms_Å": {"Te": [1.69, 3.32, 3.39, 3.39, 3.54, 3.93]}, "guest_off_its_site_Å": 1.24, "largest_move_of_a_host_atom_Å": 0.24, "the_cell's_moment_μB": 0, "highest_filled_orbital": {"eV": -0.2, "percent_on_the_guest": 3}, "lowest_empty_orbital": {"eV": 0.87, "percent_on_the_guest": 1}}}}}, "structure": {"host": {"relaxed_in": "r²SCAN+rVV10", "relaxed_by": "our DFT code", "cell": {"a": 4.472, "c": 5.946}, "sites": [["Te", "3a", 0.2642, 0, "1/3"]], "starting_structure": "a measured one from the Crystallography Open Database"}, "defect_in_r²SCAN+rVV10": {"supercell_vectors_Å": [[-13.417, 0.0, 0.0], [-6.708, -11.619, 0.0], [-6.708, 3.873, 11.891]], "the_16_nearest_atoms_from_the_guest_by_charge_Å": {"+1": [["Te", -1.16, -0.78, -1.01], ["Te", -1.13, 1.32, -2.93], ["Te", 1.17, 3.14, -0.95], ["Te", 3.33, -0.8, -0.93], ["Te", -1.5, 1.55, 3.41], ["Te", -3.88, 0.29, 1.05], ["Te", 1.09, -2.58, -2.92], ["Te", -1.6, -3.57, 1.04], ["Te", 1.17, -2.69, 3.01], ["Te", -1.59, 4.14, 0.99], ["Te", 3.34, 1.24, 2.96], ["Te", 3.37, 1.25, -2.94], ["Te", -3.38, 3.07, -1.0], ["Te", 2.91, -3.67, 1.03], ["Te", 1.06, -4.71, -0.94], ["Te", 0.61, 0.21, -4.95]], "-1": [["Te", -1.15, 0.84, 0.92], ["Te", 1.02, -3.03, 0.91], ["Te", -1.14, -1.1, -2.96], ["Te", -1.27, -1.16, 2.94], ["Te", 3.3, 0.9, 0.84], ["Te", -3.73, -0.16, -1.2], ["Te", 1.0, 2.7, 2.88], ["Te", 0.97, 2.74, -3.1], ["Te", -1.68, 3.75, -1.1], ["Te", -1.68, -3.89, -1.1], ["Te", 3.21, -1.17, 2.86], ["Te", 3.22, -1.15, -3.04], ["Te", -3.47, -2.89, 0.84], ["Te", 2.76, 3.78, -1.1], ["Te", 2.76, -3.98, -1.07], ["Te", 0.54, -0.08, 4.93]]}}}, "notes": {"on all the methods": ["Charges from +1 to −1 were calculated, in a supercell of 54 atoms whose images lie 13.4 Å apart. There, at one mean-value k-point, away from Γ, VASP relaxed 52 defect structures with PBEsol, and then, with r²SCAN+rVV10, the best at each charge that the defect held. A relaxation stops, often at its first step in the second functional, once it is predicted to gain under 4 meV more in the first or 8 meV in the second (16 after its first step), and that gain is counted. One that runs out of steps may have up to 50 meV left. The size correction (after Kumagai and Oba) uses a static permittivity of 37 to 52 by axis. Across a direct gap of only 0.37 eV that permittivity may be too large, and so the correction too small. It may also be unconverged. Of the structures in PBEsol, 36 began from random distortions, at charges of +1, 0 and −1, and two of these came to no usable end. Where PBEsol left other forms near the best there, the lowest few were relaxed in r²SCAN+rVV10 too. Last, one in PBEsol began from the best structure of a nearby charge. That stage, with its finds carried to nearby charges, lowered the first supercell's own state by 0.06 eV at +1. Since the first supercell's size can decide between close structures, three more of them, at charges of +1 and −1, were relaxed in r²SCAN+rVV10 in a larger one too. No clearly lower state came of that.", "Only the nearest neighbours are listed, so longer bonds may be left out.", "Every value leaves out spin–orbit coupling, which in r²SCAN+rVV10 narrows the host's gap by 0.18 eV (56%).", "The host was relaxed with its symmetry kept. On a coarser k-mesh that both codes took, VASP's gap with the supercell's PAW files differs from our DFT code's in HSE06 by −0.056 eV (−9.1%), and in DD-RSH-CAM by −0.037 eV (−9.0%). The conduction-band bottom is set by our DFT code's gap, so depths below it from VASP's cells would change by as much against VASP's own.", "DD-RSH-CAM's share of exact exchange comes from the electronic permittivity in r²SCAN, and wasn't made self-consistent. Fitted to the screening in the random-phase approximation on r²SCAN's bands, its inverse range is 1.17 Å⁻¹.", "Spin–orbit coupling closes the host's gap in r²SCAN, or nearly does, and may invert its bands, so that gap's change may understate how far the edges move.", "The search can still miss a lower structure. In 91 settled defects of a random sample, twelve further random starting structures at each charge that they held lowered the least energy at some Fermi level by over 0.1 eV in 11, in r²SCAN's first supercell. The median of those falls was 0.4 eV (17% of the gap), and the largest 1.9 eV. Counting unstable charges too, 27 of 424 states fell by over 0.1 eV. This record's values include no such further random structures.", "At a charge of +1, the stage with random starts replaced the search's earlier state, for a gain of under 0.5 eV. That earlier state may not have gone on to any larger supercell or hybrid, where it could be the lower. ", "To scale any error here, 0.1 eV is 16% of this crystal's gap in HSE06. The tests and other runs of ours that the methods' notes cite mostly used earlier builds of the programs."], "on r²SCAN+rVV10": ["Aligned by the mean electrostatic potential, HSE06's valence-band top lies 0.22 eV below r²SCAN+rVV10's, and its conduction-band bottom 0.10 eV above r²SCAN+rVV10's, whose gap is 0.29 eV with the supercell's settings. Unless it is said below, a deep level stays put while those edges move, so its depth changes by that edge's shift.", "With r²SCAN+rVV10, VASP also relaxed the states that are stable or nearly so in a larger supercell, of 117 atoms whose images lie 17.2 Å apart, and corrected them likewise. That changed their energies by −0.16 eV at +1, −0.22 eV at 0 and −0.23 eV at −1. In that cell they and the perfect crystal were last relaxed with four k-points in place of one, which by itself changed their energies by up to 0.01 eV, except that a state with a trapped or a widely spread carrier kept one, and takes that change from a state without it. The results include those changes, while the structures are the first cell's. Any other charge takes the change of the nearest one that was repeated. Counting from the valence-band top, the first cell alone gave (+1/−1) at 0.18 eV. A still larger cell might move the formation energy by up to as much again, either way.", "The level (+1/−1) takes more than one electron at once (negative U), and there the charge 0 lies 0.14 eV higher by a hydrogen-like estimate.", "At a charge of +1, it has 1 Te at 1.73 Å, where Te had 2 Te at 2.85 Å (of which 1 Te is now 4.03 Å away), and lies 1.2 Å off the site. At a charge of −1, it has 1 Te at 1.70 Å, where Te had 2 Te at 2.85 Å (of which 1 Te is now 3.36 Å away), and lies 1.2 Å off the site.", "H₂ is taken as no richer than at 1000 K and 1 bar, and all else is at 0 K.", "The chemical potentials rest on energies at 0 K in r²SCAN+rVV10, by our DFT code, of the elements, the host and any competing phases, each relaxed within its symmetry and searched for lower magnetic states in small cells. Those phases were picked from lists of known and predicted crystals by earlier calculations and learned potentials' estimates, so one may have been missed. Unmeasured cells that seem to be only the host with a little of the guest weren't counted."], "on HSE06": ["Our DFT code then relaxed the perfect cell and three of the defect's structures in HSE06, on the same lattice but without dispersion forces. The perfect cell's atoms moved by up to 0.03 Å, which gained 0.23 eV, and the defect's structures were given the same moves beforehand. The valence-band top and the gap of 0.61 eV are HSE06's by our DFT code for the crystal's own cell, whose atoms were relaxed likewise, but on a k-mesh and with its symmetry kept. That hardly changed the gap.", "At each structure's end our DFT code searched for a lower electronic state, with the net spin free. The atoms were held in that search, so it can miss a state that is lower only once they have moved. For the states that count it found none more than 0.03 eV lower.", "With r²SCAN+rVV10, VASP also relaxed the states that are stable or nearly so in a larger supercell, of 117 atoms whose images lie 17.2 Å apart, and corrected them likewise. That changed their energies by −0.16 eV at +1, −0.22 eV at 0 and −0.23 eV at −1. In that cell they and the perfect crystal were last relaxed with four k-points in place of one, which by itself changed their energies by up to 0.01 eV, except that a state with a trapped or a widely spread carrier kept one, and takes that change from a state without it. HSE06 wasn't run in that cell, and its energies at those charges are given the same changes. Any other charge takes the change of the nearest one that was repeated.", "As the Fermi level rises through the gap, the defect's charge goes from +1 to −1. (+1/−1) lies 0.16 eV above the valence-band top and 0.45 eV below the conduction-band bottom. It takes more than one electron at once, but there the charge 0 lies 0.01 eV higher, so near that a negative U isn't shown.", "Counting from the valence-band top, the study from r²SCAN+rVV10's energies, in the same gap, has (+1/−1) at 0.14 eV.", "At a charge of +1, it has 1 Te at 1.69 Å, where Te had 2 Te at 2.81 Å (of which 1 Te is now 4.14 Å away), and lies 1.3 Å off the site. At a charge of −1, it has 1 Te at 1.68 Å, where Te had 2 Te at 2.81 Å (of which 1 Te is now 3.35 Å away), and lies 1.2 Å off the site.", "The defect's own relaxation in HSE06 gained 0.04 eV at +1, 0.03 eV at 0 and 0.03 eV at −1.", "The following capture's numbers are only for information, and aren't settled, since one of its two states isn't counted as stable. At a charge of +1 the defect can capture an electron from the conduction-band bottom, which frees 0.44 eV. The atoms then move, by 7.5 amu^½ Å in mass-weighted distance, and give 0.47 eV to phonons, which is more than that, so it gives off no light. By the forces that set off that motion, the phonons' mean energy is 15 meV, and so the Huang–Rhys factor is 31. The two states' parabolas cross 0.00 eV up, which is the classical barrier to capture without light. Any error in HSE06's gap passes into these energies. This capture is at the level (+1/0), 0.17 eV above the valence-band top and 0.44 eV below the conduction-band bottom. That isn't among the levels above, since the state at a charge of 0 misses being stable by 0.01 eV where it comes nearest. In that state, with one unpaired electron and 49% of the atoms' spin on one Te, it has 1 Te at 1.67 Å, where Te had 2 Te at 2.81 Å (of which 1 Te is now 3.66 Å away), and lies 1.2 Å off the site."], "on DD-RSH-CAM": ["Our DFT code then relaxed the perfect cell and three of the defect's structures in DD-RSH-CAM, on the same lattice but without dispersion forces. The perfect cell's atoms moved by up to 0.01 Å, which gained 0.03 eV, and the defect's structures were given the same moves beforehand. The valence-band top and the gap of 0.41 eV are DD-RSH-CAM's by our DFT code for the crystal's own cell, whose atoms were relaxed likewise, but on a k-mesh and with its symmetry kept. That hardly changed the gap. DD-RSH-CAM's share of exact exchange falls from 100% at short range to 3% at long range, which is the inverse of the crystal's electronic permittivity, and is half way between at 0.4 Å.", "At each structure's end our DFT code searched for a lower electronic state, with the net spin free. The atoms were held in that search, so it can miss a state that is lower only once they have moved. For the states that count it found none more than 0.03 eV lower.", "With r²SCAN+rVV10, VASP also relaxed the states that are stable or nearly so in a larger supercell, of 117 atoms whose images lie 17.2 Å apart, and corrected them likewise. That changed their energies by −0.16 eV at +1, −0.22 eV at 0 and −0.23 eV at −1. In that cell they and the perfect crystal were last relaxed with four k-points in place of one, which by itself changed their energies by up to 0.01 eV, except that a state with a trapped or a widely spread carrier kept one, and takes that change from a state without it. DD-RSH-CAM wasn't run in that cell, and its energies at those charges are given the same changes. Any other charge takes the change of the nearest one that was repeated.", "As the Fermi level rises through the gap, the defect's charge goes from +1 to −1. (+1/−1) lies 0.05 eV above the valence-band top and 0.37 eV below the conduction-band bottom. It takes more than one electron at once, but there the charge 0 lies 0.02 eV higher, so near that a negative U isn't shown.", "Counting from the valence-band top, the study from r²SCAN+rVV10's energies, in HSE06's gap of 0.6 eV, has (+1/−1) at 0.14 eV. That puts (+1/−1) 0.47 eV below HSE06's conduction-band bottom.", "At a charge of +1, it has 1 Te at 1.71 Å, where Te had 2 Te at 2.84 Å (of which 1 Te is now 4.08 Å away), and lies 1.3 Å off the site. At a charge of −1, it has 1 Te at 1.69 Å, where Te had 2 Te at 2.84 Å (of which 1 Te is now 3.39 Å away), and lies 1.2 Å off the site.", "The defect's own relaxation in DD-RSH-CAM gained 0.02 eV at +1, 0.01 eV at 0 and 0.01 eV at −1.", "The level (+1/−1) lies so near the valence-band top that the charge +1 may not be stable."]}, "run_times": ["HSE06 single point, with a search for lower states, in our DFT code, 2 runs (54 atoms): 801 to 1,012 s each on 8 vCPUs (AMD EPYC, Intel Xeon).", "HSE06 relaxation, with a search for lower states, in our DFT code, 5 runs (54 atoms): 466 to 4,803 s each on 8 vCPUs (AMD EPYC, Intel Xeon).", "HSE06 band edges of the host in our DFT code, 2 runs (3 atoms): 22 to 57 s each on 16 vCPUs (AMD EPYC, Intel Xeon).", "HSE06 relaxation of the host's own cell in our DFT code (3 atoms): 12 s on 8 vCPUs (AMD EPYC).", "DD-RSH-CAM single point, with a search for lower states, in our DFT code (54 atoms): 700 s on 8 vCPUs (AMD EPYC).", "DD-RSH-CAM relaxation, with a search for lower states, in our DFT code, 4 runs (54 atoms): 890 to 2,963 s each on 8 vCPUs (AMD EPYC, Intel Xeon).", "DD-RSH-CAM band edges of the host in our DFT code, 2 runs (3 atoms): 33 to 45 s each on 16 vCPUs (AMD EPYC, Intel Xeon).", "DD-RSH-CAM relaxation of the host's own cell in our DFT code (3 atoms): 31 s on 8 vCPUs (Intel Xeon).", "HSE06 single point of a reference in our DFT code, 2 runs (2 to 3 atoms): 5 to 46 s each on 8 vCPUs (AMD EPYC).", "r²SCAN+rVV10 single point, with a search for lower states, in our DFT code, 3 runs (54 atoms): 69 to 223 s each on 8 vCPUs (AMD EPYC, Intel Xeon).", "r²SCAN+rVV10 single point of a reference in our DFT code, 2 runs (2 to 3 atoms): 4 to 7 s each on 8 vCPUs (AMD EPYC)."]}